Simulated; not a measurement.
{"formula": "CaPd5P2", "space_group": "Immm", "property": "surface energy and work function", "of": {"face": "(0 1 1)", "termination": "half a plane of Ca, with Pd at 0.82 Å beneath it as cut"}, "method": {"name": "r²SCAN on a slab", "program": "dft", "known_error": "In our r²SCAN tests, work functions were 0.2 eV too low on average and up to 0.7 (37 faces of 16 crystals), and five elements' mean surface energies within 21% of measurement; compounds' are untested."}, "notes": ["The surface stress is rough: in our test on one face of a metal, it went from 0.8 to 1.9 N/m with the mesh and the thickness.", "The cut leaves half of one plane on each side, and a face that ends in a whole plane can have very different values.", "The cut breaks 8.5 Ca–P (3.11 Å), 8.5 Pd–P (2.29 Å) and 8.5 Pd–Pd (2.79 Å) bonds per nm², for the two new faces together.", "The slab is bare and stoichiometric. A learned potential (PET-OMat) chose its cut and starting positions, from which r²SCAN relaxed it. A reconstruction may have been missed, and no other thickness was tried."], "values": {"surface_energy_J_per_m2": 1.27, "work_function_eV": 3.73, "tensile_surface_stress_averaged_over_directions_N_per_m": 1.3, "outer_atoms_move_out_from_slab_middle_A": {"Ca": -0.63}}, "structure": {"cell": {"a": 4.043, "b": 6.951, "c": 9.356}, "sites": [["Ca", "2a", 0, 0, 0], ["Pd", "2d", 0.5, 0, 0.5], ["Pd", "8l", 0, 0.198, 0.3452], ["P", "4j", 0.5, 0, 0.2525]], "relaxed_in": "r²SCAN", "starting_structure": "a calculated one from the Open Quantum Materials Database", "slab": {"atoms": 48, "thickness_A": 16.7, "surface_cell": {"a": 6.17, "b": 8.09, "gamma": 109.1}}}, "ground_state": {"method": "r²SCAN", "program": "dft", "energy_above_hull_meV_per_atom": 47, "magnetic_order": "none"}, "notes_on_the_results": {"notes": ["Another cut of this face gives 1.3 J/m², as the mean of its two sides."]}, "run_times": {"this_property": ["The learned potential PET-OMat, first guess at the structure, which DFT may not use (8 atoms): 12 s on 4 vCPUs (AMD EPYC).", "The learned potential PET-OMat, screening and relaxations of candidate slabs, 3 runs (at most 112 atoms): from 51 s (1 face) to 4.8 min (12 faces) on 16 vCPUs, summing to 6.7 min.", "r²SCAN relaxation in a fixed cell, 5 runs (cell with vacuum): from 63 s (48 atoms, 30 k-points, 5 steps) to 2.5 min (48 atoms, 30 k-points, 11 steps) on 16 vCPUs, summing to 7.2 min.", "r²SCAN single point, 9 runs: from 12 s (8 atoms, 1,568 k-points) to 78 s (48 atoms, 63 k-points, cell with vacuum) on 16 vCPUs, summing to 6.5 min.", "r²SCAN single point (8 atoms, 1,728 k-points): 78 s on 4 vCPUs (Intel Xeon 6975P-C).", "Together these used 5.5 vCPU-hours.", "These runs were for 5 cuts of its faces together."]}}